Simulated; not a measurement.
{"series": "XPS shifts: perfect cells of amorphous In–Ga–Zn oxides with In:Zn = 2:1", "what_changes": "Ga's share of the cations, and the rate of cooling where the members' names differ in it", "about": "These values are gathered from the members' own records, and the series may have further members that aren't given here. A pair of members is compared in the methods that have both. The methods disagree on it if two put it in opposite orders, each by more than any stated margin, and it's otherwise too close to tell if one is within that margin. Signs are counted likewise. A percentage is null where the mean size is within the margin. Agreement between methods doesn't show that they're right.", "quantities": [{"quantity": "the standard deviation over a film of the In 3d shift of an atom drawn at random, with the hole, in eV", "methods_and_checks": ["Plane-wave PAW DFT in VASP 6.6.1, with the potentials In_d, Ga_d_GW, Zn, O and H, at 450 eV, in a periodic amorphous cell of about 72 metal atoms, made self-consistent at the one k-point (¼, ¼, ¼). Each run begins with a rough one in PBEsol, which in a charged cell gives a BRMIX warning, as it starts from neutral atoms. Every run is a single point at a structure that r²SCAN relaxed in our DFT code, in a cell that a learned potential had quenched. r²SCAN and LAK are meta-GGAs, and HSE06 is a screened hybrid. A shift is a core electron's binding energy, as XPS sees it, less its element's mean in the perfect cell. An initial-state shift has no hole, and is that of the depth of r²SCAN's 1s level, for the metals too. A shift with the hole comes from the cost in total energy of taking an electron from one atom's O 1s, In 3d, Ga 2p or Zn 2p shell and out of the cell, while the valence electrons relax, without spin, and the atoms and the other core electrons are held. That cost less the 1s level's depth is set against its mean over eight O, or two atoms of that metal, drawn at random from the perfect cell, and the difference is added to the initial-state shift. So a cell's drawn atoms of one element have the same mean shift in every method, and the methods' agreement on the metals is partly by construction. The crystals were relaxed in r²SCAN in VASP, and then run likewise. In, Ga and Zn count as bonded to O within 2.65, 2.35 and 2.5 Å, and to H within 2.45, 2.2 and 2.25, and H to O within 1.3. An initial-state shift can have the wrong sign beside a defect: in our first 450 or so defects, r²SCAN's hole added 0.4 to 1.0 eV at a hydroxyl, and took 0.3 to 1.0 eV from a metal with trapped electrons, 0.2 ± 0.1 from a hydride's metal and 0.1 ± 0.2 from an O beside a vacancy. Beside a charged defect that was alone, with no free carriers, the shifts would be roughly 0.2 eV higher for each positive charge and lower for each negative one, which can be 100% of them, and that isn't added. The few drawn atoms leave the zero of the shifts with a hole unsure by about 0.04 eV, or 8% of a shift of 0.5 eV. In five defects' cells, a cutoff of 600 eV or four k-points moved r²SCAN's shifts by at most 0.01 eV, or 2% of their mean size. Between gases, such shifts were within about 5% of those of PySCF with all electrons, though each metal had only two or three gases. No larger cell was tried, and no second code has repeated a film. Against hydroxyls' measured O 1s shifts in eight crystalline hydroxides and oxyhydroxides, r²SCAN's were 14% (0.16 eV) off on average, mostly too small, which passes our bar of 25%. LAK's and HSE06's were 12% off. In amorphous InGaZnO₄, ZnGa₂O₄ and ZnAl₂O₄, seven separations of O 1s from a metal's line, less the same in that metal's own oxide, were 92% (0.23 eV) off in r²SCAN, which misses that bar, though the sources themselves scatter by 0.1 to 0.3 eV. The shifts of metal–metal bonds in GaSe and InSe had the right sign and were 33% too small, but are too few for a test. No shift at a vacancy or a hydride was checked. The methods share their atoms, so they can agree on a difference that is only the sample's scatter."], "members": [{"member": "In:Ga:Zn = 2:0:1, cooled at 30 K/ps", "note": "Over 16 values, with a standard error of about 0.05.", "r²SCAN": 0.27, "LAK": 0.27, "HSE06": 0.28}, {"member": "In:Ga:Zn = 2:1:1, cooled at 10 K/ps", "note": "Over 16 values, with a standard error of about 0.06.", "r²SCAN": 0.31, "LAK": 0.31, "HSE06": 0.32}, {"member": "In:Ga:Zn = 2:2:1, cooled at 10 K/ps", "note": "Over 16 values, with a standard error of about 0.05.", "r²SCAN": 0.27, "LAK": 0.28, "HSE06": 0.29}, {"member": "In:Ga:Zn = 2:3:1, cooled at 10 K/ps", "note": "Over 16 values, with a standard error of about 0.04.", "r²SCAN": 0.24, "LAK": 0.26, "HSE06": 0.25}], "agreement": {"margin": 0.08, "all methods": {"on_each_member's_sign": {"agree": 4, "disagree": 0}, "on_each_pair's_order": {"agree": 0, "disagree": 0, "too_close_to_tell": 6}}, "LAK against r²SCAN": {"on_each_member's_sign": {"agree": 4, "disagree": 0}, "on_each_pair's_order": {"agree": 0, "disagree": 0, "too_close_to_tell": 6}, "mean_difference": 0.0075, "mean_absolute_difference_as_percent_of_the_mean_size": 2.8, "mean_absolute_difference_in_changes_between_members_as_percent_of_their_mean_size": null}, "HSE06 against r²SCAN": {"on_each_member's_sign": {"agree": 4, "disagree": 0}, "on_each_pair's_order": {"agree": 0, "disagree": 0, "too_close_to_tell": 6}, "mean_difference": 0.0125, "mean_absolute_difference_as_percent_of_the_mean_size": 4.6, "mean_absolute_difference_in_changes_between_members_as_percent_of_their_mean_size": null}}}, {"quantity": "the standard deviation over a film of the O 1s shift of an atom drawn at random, with the hole, in eV", "methods_and_checks": ["Plane-wave PAW DFT in VASP 6.6.1, with the potentials In_d, Ga_d_GW, Zn, O and H, at 450 eV, in a periodic amorphous cell of about 72 metal atoms, made self-consistent at the one k-point (¼, ¼, ¼). Each run begins with a rough one in PBEsol, which in a charged cell gives a BRMIX warning, as it starts from neutral atoms. Every run is a single point at a structure that r²SCAN relaxed in our DFT code, in a cell that a learned potential had quenched. r²SCAN and LAK are meta-GGAs, and HSE06 is a screened hybrid. A shift is a core electron's binding energy, as XPS sees it, less its element's mean in the perfect cell. An initial-state shift has no hole, and is that of the depth of r²SCAN's 1s level, for the metals too. A shift with the hole comes from the cost in total energy of taking an electron from one atom's O 1s, In 3d, Ga 2p or Zn 2p shell and out of the cell, while the valence electrons relax, without spin, and the atoms and the other core electrons are held. That cost less the 1s level's depth is set against its mean over eight O, or two atoms of that metal, drawn at random from the perfect cell, and the difference is added to the initial-state shift. So a cell's drawn atoms of one element have the same mean shift in every method, and the methods' agreement on the metals is partly by construction. The crystals were relaxed in r²SCAN in VASP, and then run likewise. In, Ga and Zn count as bonded to O within 2.65, 2.35 and 2.5 Å, and to H within 2.45, 2.2 and 2.25, and H to O within 1.3. An initial-state shift can have the wrong sign beside a defect: in our first 450 or so defects, r²SCAN's hole added 0.4 to 1.0 eV at a hydroxyl, and took 0.3 to 1.0 eV from a metal with trapped electrons, 0.2 ± 0.1 from a hydride's metal and 0.1 ± 0.2 from an O beside a vacancy. Beside a charged defect that was alone, with no free carriers, the shifts would be roughly 0.2 eV higher for each positive charge and lower for each negative one, which can be 100% of them, and that isn't added. The few drawn atoms leave the zero of the shifts with a hole unsure by about 0.04 eV, or 8% of a shift of 0.5 eV. In five defects' cells, a cutoff of 600 eV or four k-points moved r²SCAN's shifts by at most 0.01 eV, or 2% of their mean size. Between gases, such shifts were within about 5% of those of PySCF with all electrons, though each metal had only two or three gases. No larger cell was tried, and no second code has repeated a film. Against hydroxyls' measured O 1s shifts in eight crystalline hydroxides and oxyhydroxides, r²SCAN's were 14% (0.16 eV) off on average, mostly too small, which passes our bar of 25%. LAK's and HSE06's were 12% off. In amorphous InGaZnO₄, ZnGa₂O₄ and ZnAl₂O₄, seven separations of O 1s from a metal's line, less the same in that metal's own oxide, were 92% (0.23 eV) off in r²SCAN, which misses that bar, though the sources themselves scatter by 0.1 to 0.3 eV. The shifts of metal–metal bonds in GaSe and InSe had the right sign and were 33% too small, but are too few for a test. No shift at a vacancy or a hydride was checked. The methods share their atoms, so they can agree on a difference that is only the sample's scatter."], "members": [{"member": "In:Ga:Zn = 2:0:1, cooled at 30 K/ps", "note": "Over 64 values, with a standard error of about 0.03.", "r²SCAN": 0.31, "LAK": 0.32, "HSE06": 0.32}, {"member": "In:Ga:Zn = 2:1:1, cooled at 10 K/ps", "note": "Over 64 values, with a standard error of about 0.03.", "r²SCAN": 0.37, "LAK": 0.38, "HSE06": 0.38}, {"member": "In:Ga:Zn = 2:2:1, cooled at 10 K/ps", "note": "Over 64 values, with a standard error of about 0.04.", "r²SCAN": 0.44, "LAK": 0.45, "HSE06": 0.45}, {"member": "In:Ga:Zn = 2:3:1, cooled at 10 K/ps", "note": "Over 64 values, with a standard error of about 0.04.", "r²SCAN": 0.44, "LAK": 0.45, "HSE06": 0.45}], "agreement": {"margin": 0.06, "all methods": {"on_each_member's_sign": {"agree": 4, "disagree": 0}, "on_each_pair's_order": {"agree": 4, "disagree": 0, "too_close_to_tell": 2}}, "LAK against r²SCAN": {"on_each_member's_sign": {"agree": 4, "disagree": 0}, "on_each_pair's_order": {"agree": 4, "disagree": 0, "too_close_to_tell": 2}, "mean_difference": 0.01, "mean_absolute_difference_as_percent_of_the_mean_size": 2.6, "mean_absolute_difference_in_changes_between_members_as_percent_of_their_mean_size": 0.0}, "HSE06 against r²SCAN": {"on_each_member's_sign": {"agree": 4, "disagree": 0}, "on_each_pair's_order": {"agree": 4, "disagree": 0, "too_close_to_tell": 2}, "mean_difference": 0.01, "mean_absolute_difference_as_percent_of_the_mean_size": 2.6, "mean_absolute_difference_in_changes_between_members_as_percent_of_their_mean_size": 0.0}}}, {"quantity": "the standard deviation over a film of the Zn 2p shift of an atom drawn at random, with the hole, in eV", "methods_and_checks": ["Plane-wave PAW DFT in VASP 6.6.1, with the potentials In_d, Ga_d_GW, Zn, O and H, at 450 eV, in a periodic amorphous cell of about 72 metal atoms, made self-consistent at the one k-point (¼, ¼, ¼). Each run begins with a rough one in PBEsol, which in a charged cell gives a BRMIX warning, as it starts from neutral atoms. Every run is a single point at a structure that r²SCAN relaxed in our DFT code, in a cell that a learned potential had quenched. r²SCAN and LAK are meta-GGAs, and HSE06 is a screened hybrid. A shift is a core electron's binding energy, as XPS sees it, less its element's mean in the perfect cell. An initial-state shift has no hole, and is that of the depth of r²SCAN's 1s level, for the metals too. A shift with the hole comes from the cost in total energy of taking an electron from one atom's O 1s, In 3d, Ga 2p or Zn 2p shell and out of the cell, while the valence electrons relax, without spin, and the atoms and the other core electrons are held. That cost less the 1s level's depth is set against its mean over eight O, or two atoms of that metal, drawn at random from the perfect cell, and the difference is added to the initial-state shift. So a cell's drawn atoms of one element have the same mean shift in every method, and the methods' agreement on the metals is partly by construction. The crystals were relaxed in r²SCAN in VASP, and then run likewise. In, Ga and Zn count as bonded to O within 2.65, 2.35 and 2.5 Å, and to H within 2.45, 2.2 and 2.25, and H to O within 1.3. An initial-state shift can have the wrong sign beside a defect: in our first 450 or so defects, r²SCAN's hole added 0.4 to 1.0 eV at a hydroxyl, and took 0.3 to 1.0 eV from a metal with trapped electrons, 0.2 ± 0.1 from a hydride's metal and 0.1 ± 0.2 from an O beside a vacancy. Beside a charged defect that was alone, with no free carriers, the shifts would be roughly 0.2 eV higher for each positive charge and lower for each negative one, which can be 100% of them, and that isn't added. The few drawn atoms leave the zero of the shifts with a hole unsure by about 0.04 eV, or 8% of a shift of 0.5 eV. In five defects' cells, a cutoff of 600 eV or four k-points moved r²SCAN's shifts by at most 0.01 eV, or 2% of their mean size. Between gases, such shifts were within about 5% of those of PySCF with all electrons, though each metal had only two or three gases. No larger cell was tried, and no second code has repeated a film. Against hydroxyls' measured O 1s shifts in eight crystalline hydroxides and oxyhydroxides, r²SCAN's were 14% (0.16 eV) off on average, mostly too small, which passes our bar of 25%. LAK's and HSE06's were 12% off. In amorphous InGaZnO₄, ZnGa₂O₄ and ZnAl₂O₄, seven separations of O 1s from a metal's line, less the same in that metal's own oxide, were 92% (0.23 eV) off in r²SCAN, which misses that bar, though the sources themselves scatter by 0.1 to 0.3 eV. The shifts of metal–metal bonds in GaSe and InSe had the right sign and were 33% too small, but are too few for a test. No shift at a vacancy or a hydride was checked. The methods share their atoms, so they can agree on a difference that is only the sample's scatter."], "members": [{"member": "In:Ga:Zn = 2:0:1, cooled at 30 K/ps", "note": "Over 16 values, with a standard error of about 0.05.", "r²SCAN": 0.29, "LAK": 0.3, "HSE06": 0.3}, {"member": "In:Ga:Zn = 2:1:1, cooled at 10 K/ps", "note": "Over 16 values, with a standard error of about 0.05.", "r²SCAN": 0.29, "LAK": 0.29, "HSE06": 0.29}, {"member": "In:Ga:Zn = 2:2:1, cooled at 10 K/ps", "note": "Over 16 values, with a standard error of about 0.04.", "r²SCAN": 0.23, "LAK": 0.23, "HSE06": 0.23}, {"member": "In:Ga:Zn = 2:3:1, cooled at 10 K/ps", "note": "Over 16 values, with a standard error of about 0.03.", "r²SCAN": 0.16, "LAK": 0.17, "HSE06": 0.17}], "agreement": {"margin": 0.07, "all methods": {"on_each_member's_sign": {"agree": 4, "disagree": 0}, "on_each_pair's_order": {"agree": 2, "disagree": 0, "too_close_to_tell": 4}}, "LAK against r²SCAN": {"on_each_member's_sign": {"agree": 4, "disagree": 0}, "on_each_pair's_order": {"agree": 2, "disagree": 0, "too_close_to_tell": 4}, "mean_difference": 0.005, "mean_absolute_difference_as_percent_of_the_mean_size": 2.1, "mean_absolute_difference_in_changes_between_members_as_percent_of_their_mean_size": 8.9}, "HSE06 against r²SCAN": {"on_each_member's_sign": {"agree": 4, "disagree": 0}, "on_each_pair's_order": {"agree": 2, "disagree": 0, "too_close_to_tell": 4}, "mean_difference": 0.005, "mean_absolute_difference_as_percent_of_the_mean_size": 2.1, "mean_absolute_difference_in_changes_between_members_as_percent_of_their_mean_size": 8.9}}}, {"quantity": "the mean over a film of the binding energy of O 1s less In 3d's, less the same in crystalline In₂O₃, in eV", "methods_and_checks": ["Plane-wave PAW DFT in VASP 6.6.1, with the potentials In_d, Ga_d_GW, Zn, O and H, at 450 eV, in a periodic amorphous cell of about 72 metal atoms, made self-consistent at the one k-point (¼, ¼, ¼). Each run begins with a rough one in PBEsol, which in a charged cell gives a BRMIX warning, as it starts from neutral atoms. Every run is a single point at a structure that r²SCAN relaxed in our DFT code, in a cell that a learned potential had quenched. r²SCAN and LAK are meta-GGAs, and HSE06 is a screened hybrid. A shift is a core electron's binding energy, as XPS sees it, less its element's mean in the perfect cell. An initial-state shift has no hole, and is that of the depth of r²SCAN's 1s level, for the metals too. A shift with the hole comes from the cost in total energy of taking an electron from one atom's O 1s, In 3d, Ga 2p or Zn 2p shell and out of the cell, while the valence electrons relax, without spin, and the atoms and the other core electrons are held. That cost less the 1s level's depth is set against its mean over eight O, or two atoms of that metal, drawn at random from the perfect cell, and the difference is added to the initial-state shift. So a cell's drawn atoms of one element have the same mean shift in every method, and the methods' agreement on the metals is partly by construction. The crystals were relaxed in r²SCAN in VASP, and then run likewise. In, Ga and Zn count as bonded to O within 2.65, 2.35 and 2.5 Å, and to H within 2.45, 2.2 and 2.25, and H to O within 1.3. An initial-state shift can have the wrong sign beside a defect: in our first 450 or so defects, r²SCAN's hole added 0.4 to 1.0 eV at a hydroxyl, and took 0.3 to 1.0 eV from a metal with trapped electrons, 0.2 ± 0.1 from a hydride's metal and 0.1 ± 0.2 from an O beside a vacancy. Beside a charged defect that was alone, with no free carriers, the shifts would be roughly 0.2 eV higher for each positive charge and lower for each negative one, which can be 100% of them, and that isn't added. The few drawn atoms leave the zero of the shifts with a hole unsure by about 0.04 eV, or 8% of a shift of 0.5 eV. In five defects' cells, a cutoff of 600 eV or four k-points moved r²SCAN's shifts by at most 0.01 eV, or 2% of their mean size. Between gases, such shifts were within about 5% of those of PySCF with all electrons, though each metal had only two or three gases. No larger cell was tried, and no second code has repeated a film. Against hydroxyls' measured O 1s shifts in eight crystalline hydroxides and oxyhydroxides, r²SCAN's were 14% (0.16 eV) off on average, mostly too small, which passes our bar of 25%. LAK's and HSE06's were 12% off. In amorphous InGaZnO₄, ZnGa₂O₄ and ZnAl₂O₄, seven separations of O 1s from a metal's line, less the same in that metal's own oxide, were 92% (0.23 eV) off in r²SCAN, which misses that bar, though the sources themselves scatter by 0.1 to 0.3 eV. The shifts of metal–metal bonds in GaSe and InSe had the right sign and were 33% too small, but are too few for a test. No shift at a vacancy or a hydride was checked. The methods share their atoms, so they can agree on a difference that is only the sample's scatter."], "members": [{"member": "In:Ga:Zn = 2:0:1, cooled at 30 K/ps", "note": "Over 8 values, with a standard error of about 0.01.", "r²SCAN": -0.12, "LAK": -0.13, "HSE06": -0.13}, {"member": "In:Ga:Zn = 2:1:1, cooled at 10 K/ps", "note": "Over 8 values, with a standard error of about 0.02.", "r²SCAN": 0.03, "LAK": 0.03, "HSE06": 0.01}, {"member": "In:Ga:Zn = 2:2:1, cooled at 10 K/ps", "note": "Over 8 values, with a standard error of about 0.02.", "r²SCAN": 0.08, "LAK": 0.08, "HSE06": 0.06}, {"member": "In:Ga:Zn = 2:3:1, cooled at 10 K/ps", "note": "Over 8 values, with a standard error of about 0.03.", "r²SCAN": 0.18, "LAK": 0.19, "HSE06": 0.17}], "agreement": {"margin": 0.04, "all methods": {"on_each_member's_sign": {"agree": 3, "disagree": 0, "too_close_to_tell": 1}, "on_each_pair's_order": {"agree": 6, "disagree": 0}}, "LAK against r²SCAN": {"on_each_member's_sign": {"agree": 3, "disagree": 0, "too_close_to_tell": 1}, "on_each_pair's_order": {"agree": 6, "disagree": 0}, "mean_difference": 0.0, "mean_absolute_difference_as_percent_of_the_mean_size": 4.9, "mean_absolute_difference_in_changes_between_members_as_percent_of_their_mean_size": 6.3}, "HSE06 against r²SCAN": {"on_each_member's_sign": {"agree": 3, "disagree": 0, "too_close_to_tell": 1}, "on_each_pair's_order": {"agree": 6, "disagree": 0}, "mean_difference": -0.015, "mean_absolute_difference_as_percent_of_the_mean_size": 14.6, "mean_absolute_difference_in_changes_between_members_as_percent_of_their_mean_size": 4.2}}}, {"quantity": "the mean over a film of the binding energy of O 1s less Zn 2p's, less the same in crystalline ZnO, in eV", "methods_and_checks": ["Plane-wave PAW DFT in VASP 6.6.1, with the potentials In_d, Ga_d_GW, Zn, O and H, at 450 eV, in a periodic amorphous cell of about 72 metal atoms, made self-consistent at the one k-point (¼, ¼, ¼). Each run begins with a rough one in PBEsol, which in a charged cell gives a BRMIX warning, as it starts from neutral atoms. Every run is a single point at a structure that r²SCAN relaxed in our DFT code, in a cell that a learned potential had quenched. r²SCAN and LAK are meta-GGAs, and HSE06 is a screened hybrid. A shift is a core electron's binding energy, as XPS sees it, less its element's mean in the perfect cell. An initial-state shift has no hole, and is that of the depth of r²SCAN's 1s level, for the metals too. A shift with the hole comes from the cost in total energy of taking an electron from one atom's O 1s, In 3d, Ga 2p or Zn 2p shell and out of the cell, while the valence electrons relax, without spin, and the atoms and the other core electrons are held. That cost less the 1s level's depth is set against its mean over eight O, or two atoms of that metal, drawn at random from the perfect cell, and the difference is added to the initial-state shift. So a cell's drawn atoms of one element have the same mean shift in every method, and the methods' agreement on the metals is partly by construction. The crystals were relaxed in r²SCAN in VASP, and then run likewise. In, Ga and Zn count as bonded to O within 2.65, 2.35 and 2.5 Å, and to H within 2.45, 2.2 and 2.25, and H to O within 1.3. An initial-state shift can have the wrong sign beside a defect: in our first 450 or so defects, r²SCAN's hole added 0.4 to 1.0 eV at a hydroxyl, and took 0.3 to 1.0 eV from a metal with trapped electrons, 0.2 ± 0.1 from a hydride's metal and 0.1 ± 0.2 from an O beside a vacancy. Beside a charged defect that was alone, with no free carriers, the shifts would be roughly 0.2 eV higher for each positive charge and lower for each negative one, which can be 100% of them, and that isn't added. The few drawn atoms leave the zero of the shifts with a hole unsure by about 0.04 eV, or 8% of a shift of 0.5 eV. In five defects' cells, a cutoff of 600 eV or four k-points moved r²SCAN's shifts by at most 0.01 eV, or 2% of their mean size. Between gases, such shifts were within about 5% of those of PySCF with all electrons, though each metal had only two or three gases. No larger cell was tried, and no second code has repeated a film. Against hydroxyls' measured O 1s shifts in eight crystalline hydroxides and oxyhydroxides, r²SCAN's were 14% (0.16 eV) off on average, mostly too small, which passes our bar of 25%. LAK's and HSE06's were 12% off. In amorphous InGaZnO₄, ZnGa₂O₄ and ZnAl₂O₄, seven separations of O 1s from a metal's line, less the same in that metal's own oxide, were 92% (0.23 eV) off in r²SCAN, which misses that bar, though the sources themselves scatter by 0.1 to 0.3 eV. The shifts of metal–metal bonds in GaSe and InSe had the right sign and were 33% too small, but are too few for a test. No shift at a vacancy or a hydride was checked. The methods share their atoms, so they can agree on a difference that is only the sample's scatter."], "members": [{"member": "In:Ga:Zn = 2:0:1, cooled at 30 K/ps", "note": "Over 8 values, with a standard error of about 0.03.", "r²SCAN": -0.53, "LAK": -0.51, "HSE06": -0.47}, {"member": "In:Ga:Zn = 2:1:1, cooled at 10 K/ps", "note": "Over 8 values, with a standard error of about 0.03.", "r²SCAN": -0.46, "LAK": -0.42, "HSE06": -0.41}, {"member": "In:Ga:Zn = 2:2:1, cooled at 10 K/ps", "note": "Over 8 values, with a standard error of about 0.04.", "r²SCAN": -0.32, "LAK": -0.3, "HSE06": -0.27}, {"member": "In:Ga:Zn = 2:3:1, cooled at 10 K/ps", "note": "Over 8 values, with a standard error of about 0.05.", "r²SCAN": -0.27, "LAK": -0.26, "HSE06": -0.23}], "agreement": {"margin": 0.07, "all methods": {"on_each_member's_sign": {"agree": 4, "disagree": 0}, "on_each_pair's_order": {"agree": 4, "disagree": 0, "too_close_to_tell": 2}}, "LAK against r²SCAN": {"on_each_member's_sign": {"agree": 4, "disagree": 0}, "on_each_pair's_order": {"agree": 4, "disagree": 0, "too_close_to_tell": 2}, "mean_difference": 0.0225, "mean_absolute_difference_as_percent_of_the_mean_size": 5.7, "mean_absolute_difference_in_changes_between_members_as_percent_of_their_mean_size": 9.8}, "HSE06 against r²SCAN": {"on_each_member's_sign": {"agree": 4, "disagree": 0}, "on_each_pair's_order": {"agree": 4, "disagree": 0, "too_close_to_tell": 2}, "mean_difference": 0.05, "mean_absolute_difference_as_percent_of_the_mean_size": 12.7, "mean_absolute_difference_in_changes_between_members_as_percent_of_their_mean_size": 6.5}}}, {"quantity": "the standard deviation over a film of the Ga 2p shift of an atom drawn at random, with the hole, in eV", "methods_and_checks": ["Plane-wave PAW DFT in VASP 6.6.1, with the potentials In_d, Ga_d_GW, Zn, O and H, at 450 eV, in a periodic amorphous cell of about 72 metal atoms, made self-consistent at the one k-point (¼, ¼, ¼). Each run begins with a rough one in PBEsol, which in a charged cell gives a BRMIX warning, as it starts from neutral atoms. Every run is a single point at a structure that r²SCAN relaxed in our DFT code, in a cell that a learned potential had quenched. r²SCAN and LAK are meta-GGAs, and HSE06 is a screened hybrid. A shift is a core electron's binding energy, as XPS sees it, less its element's mean in the perfect cell. An initial-state shift has no hole, and is that of the depth of r²SCAN's 1s level, for the metals too. A shift with the hole comes from the cost in total energy of taking an electron from one atom's O 1s, In 3d, Ga 2p or Zn 2p shell and out of the cell, while the valence electrons relax, without spin, and the atoms and the other core electrons are held. That cost less the 1s level's depth is set against its mean over eight O, or two atoms of that metal, drawn at random from the perfect cell, and the difference is added to the initial-state shift. So a cell's drawn atoms of one element have the same mean shift in every method, and the methods' agreement on the metals is partly by construction. The crystals were relaxed in r²SCAN in VASP, and then run likewise. In, Ga and Zn count as bonded to O within 2.65, 2.35 and 2.5 Å, and to H within 2.45, 2.2 and 2.25, and H to O within 1.3. An initial-state shift can have the wrong sign beside a defect: in our first 450 or so defects, r²SCAN's hole added 0.4 to 1.0 eV at a hydroxyl, and took 0.3 to 1.0 eV from a metal with trapped electrons, 0.2 ± 0.1 from a hydride's metal and 0.1 ± 0.2 from an O beside a vacancy. Beside a charged defect that was alone, with no free carriers, the shifts would be roughly 0.2 eV higher for each positive charge and lower for each negative one, which can be 100% of them, and that isn't added. The few drawn atoms leave the zero of the shifts with a hole unsure by about 0.04 eV, or 8% of a shift of 0.5 eV. In five defects' cells, a cutoff of 600 eV or four k-points moved r²SCAN's shifts by at most 0.01 eV, or 2% of their mean size. Between gases, such shifts were within about 5% of those of PySCF with all electrons, though each metal had only two or three gases. No larger cell was tried, and no second code has repeated a film. Against hydroxyls' measured O 1s shifts in eight crystalline hydroxides and oxyhydroxides, r²SCAN's were 14% (0.16 eV) off on average, mostly too small, which passes our bar of 25%. LAK's and HSE06's were 12% off. In amorphous InGaZnO₄, ZnGa₂O₄ and ZnAl₂O₄, seven separations of O 1s from a metal's line, less the same in that metal's own oxide, were 92% (0.23 eV) off in r²SCAN, which misses that bar, though the sources themselves scatter by 0.1 to 0.3 eV. The shifts of metal–metal bonds in GaSe and InSe had the right sign and were 33% too small, but are too few for a test. No shift at a vacancy or a hydride was checked. The methods share their atoms, so they can agree on a difference that is only the sample's scatter."], "members": [{"member": "In:Ga:Zn = 2:1:1, cooled at 10 K/ps", "note": "Over 16 values, with a standard error of about 0.04.", "r²SCAN": 0.24, "LAK": 0.25, "HSE06": 0.25}, {"member": "In:Ga:Zn = 2:2:1, cooled at 10 K/ps", "note": "Over 16 values, with a standard error of about 0.03.", "r²SCAN": 0.18, "LAK": 0.18, "HSE06": 0.18}, {"member": "In:Ga:Zn = 2:3:1, cooled at 10 K/ps", "note": "Over 16 values, with a standard error of about 0.05.", "r²SCAN": 0.28, "LAK": 0.28, "HSE06": 0.28}], "agreement": {"margin": 0.07, "all methods": {"on_each_member's_sign": {"agree": 3, "disagree": 0}, "on_each_pair's_order": {"agree": 1, "disagree": 0, "too_close_to_tell": 2}}, "LAK against r²SCAN": {"on_each_member's_sign": {"agree": 3, "disagree": 0}, "on_each_pair's_order": {"agree": 1, "disagree": 0, "too_close_to_tell": 2}, "mean_difference": 0.00333, "mean_absolute_difference_as_percent_of_the_mean_size": 1.4, "mean_absolute_difference_in_changes_between_members_as_percent_of_their_mean_size": null}, "HSE06 against r²SCAN": {"on_each_member's_sign": {"agree": 3, "disagree": 0}, "on_each_pair's_order": {"agree": 1, "disagree": 0, "too_close_to_tell": 2}, "mean_difference": 0.00333, "mean_absolute_difference_as_percent_of_the_mean_size": 1.4, "mean_absolute_difference_in_changes_between_members_as_percent_of_their_mean_size": null}}}, {"quantity": "the mean over a film of the binding energy of O 1s less Ga 2p's, less the same in crystalline β-Ga₂O₃, in eV", "methods_and_checks": ["Plane-wave PAW DFT in VASP 6.6.1, with the potentials In_d, Ga_d_GW, Zn, O and H, at 450 eV, in a periodic amorphous cell of about 72 metal atoms, made self-consistent at the one k-point (¼, ¼, ¼). Each run begins with a rough one in PBEsol, which in a charged cell gives a BRMIX warning, as it starts from neutral atoms. Every run is a single point at a structure that r²SCAN relaxed in our DFT code, in a cell that a learned potential had quenched. r²SCAN and LAK are meta-GGAs, and HSE06 is a screened hybrid. A shift is a core electron's binding energy, as XPS sees it, less its element's mean in the perfect cell. An initial-state shift has no hole, and is that of the depth of r²SCAN's 1s level, for the metals too. A shift with the hole comes from the cost in total energy of taking an electron from one atom's O 1s, In 3d, Ga 2p or Zn 2p shell and out of the cell, while the valence electrons relax, without spin, and the atoms and the other core electrons are held. That cost less the 1s level's depth is set against its mean over eight O, or two atoms of that metal, drawn at random from the perfect cell, and the difference is added to the initial-state shift. So a cell's drawn atoms of one element have the same mean shift in every method, and the methods' agreement on the metals is partly by construction. The crystals were relaxed in r²SCAN in VASP, and then run likewise. In, Ga and Zn count as bonded to O within 2.65, 2.35 and 2.5 Å, and to H within 2.45, 2.2 and 2.25, and H to O within 1.3. An initial-state shift can have the wrong sign beside a defect: in our first 450 or so defects, r²SCAN's hole added 0.4 to 1.0 eV at a hydroxyl, and took 0.3 to 1.0 eV from a metal with trapped electrons, 0.2 ± 0.1 from a hydride's metal and 0.1 ± 0.2 from an O beside a vacancy. Beside a charged defect that was alone, with no free carriers, the shifts would be roughly 0.2 eV higher for each positive charge and lower for each negative one, which can be 100% of them, and that isn't added. The few drawn atoms leave the zero of the shifts with a hole unsure by about 0.04 eV, or 8% of a shift of 0.5 eV. In five defects' cells, a cutoff of 600 eV or four k-points moved r²SCAN's shifts by at most 0.01 eV, or 2% of their mean size. Between gases, such shifts were within about 5% of those of PySCF with all electrons, though each metal had only two or three gases. No larger cell was tried, and no second code has repeated a film. Against hydroxyls' measured O 1s shifts in eight crystalline hydroxides and oxyhydroxides, r²SCAN's were 14% (0.16 eV) off on average, mostly too small, which passes our bar of 25%. LAK's and HSE06's were 12% off. In amorphous InGaZnO₄, ZnGa₂O₄ and ZnAl₂O₄, seven separations of O 1s from a metal's line, less the same in that metal's own oxide, were 92% (0.23 eV) off in r²SCAN, which misses that bar, though the sources themselves scatter by 0.1 to 0.3 eV. The shifts of metal–metal bonds in GaSe and InSe had the right sign and were 33% too small, but are too few for a test. No shift at a vacancy or a hydride was checked. The methods share their atoms, so they can agree on a difference that is only the sample's scatter."], "members": [{"member": "In:Ga:Zn = 2:1:1, cooled at 10 K/ps", "note": "Over 8 values, with a standard error of about 0.03.", "r²SCAN": -0.37, "LAK": -0.36, "HSE06": -0.36}, {"member": "In:Ga:Zn = 2:2:1, cooled at 10 K/ps", "note": "Over 8 values, with a standard error of about 0.02.", "r²SCAN": -0.31, "LAK": -0.28, "HSE06": -0.31}, {"member": "In:Ga:Zn = 2:3:1, cooled at 10 K/ps", "note": "Over 8 values, with a standard error of about 0.02.", "r²SCAN": -0.24, "LAK": -0.23, "HSE06": -0.24}], "agreement": {"margin": 0.04, "all methods": {"on_each_member's_sign": {"agree": 3, "disagree": 0}, "on_each_pair's_order": {"agree": 3, "disagree": 0}}, "LAK against r²SCAN": {"on_each_member's_sign": {"agree": 3, "disagree": 0}, "on_each_pair's_order": {"agree": 3, "disagree": 0}, "mean_difference": 0.0167, "mean_absolute_difference_as_percent_of_the_mean_size": 5.4, "mean_absolute_difference_in_changes_between_members_as_percent_of_their_mean_size": 15.4}, "HSE06 against r²SCAN": {"on_each_member's_sign": {"agree": 3, "disagree": 0}, "on_each_pair's_order": {"agree": 3, "disagree": 0}, "mean_difference": 0.00333, "mean_absolute_difference_as_percent_of_the_mean_size": 1.1, "mean_absolute_difference_in_changes_between_members_as_percent_of_their_mean_size": 7.7}}}]}